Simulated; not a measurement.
{"formula": "VO2F", "space_group": "Cc", "property": "refractive index and optical absorption", "method": {"name": "r²SCAN by independent particles, moved to HSE06's gap, without excitons, local fields, phonons or spin–orbit coupling", "program": "dft", "known_error": "In our tests on 54 crystals with direct gaps over 1.2 eV, it missed the refractive index measured below the gap by 3% on average, while Abbe numbers were about a quarter too high, and absorption near the edge was often only half the measured."}, "notes": ["The onsets share the error of HSE06's gap. In our tests on 25 oxides of early transition metals to which it gave 2 to 4 eV, HSE06 missed the measured gap, mostly an edge of absorption, by 0.4 eV on average, and was usually too wide.", "The remaining notes are on the crystal's structure and ground state.", "The gap in r²SCAN is typically 20 to 30% too narrow, by our tests."], "structure": {"cell": {"a": 8.98, "b": 4.993, "c": 5.162, "beta": 122.59}, "sites": [["V", "4a", 0, 0.2336, 0], ["O", "4a", -0.0011, 0.0371, 0.7016], ["O", "4a", 0.2006, 0.3321, 0.1955], ["F", "4a", 0.4137, 0.0355, 0.6915]], "relaxed_in": "r²SCAN", "starting_structure": "a calculated one from the Materials Project"}, "values": {"refractive_index_at_long_wavelengths": 2.23, "electronic_permittivity": 4.98, "refractive_index_at_589_nm": 2.38, "refractive_index_at_589_nm_by_polarisation": {"perpendicular to the bc plane": 2.3, "along b": 2.31, "along c": 2.52}, "birefringence_at_long_wavelengths": 0.111, "birefringence_at_589_nm": 0.226, "abbe_number": 9.5, "onset_of_direct_absorption_at_1_per_μm_eV": 3.05, "onset_above_band_gap_eV": 0.13, "onset_of_direct_absorption_at_10_per_μm_eV": 3.1, "direct_absorption_at_589_nm_per_μm": 0, "efficiency_of_an_ideal_solar_cell_0.5_μm_thick_by_direct_absorption_percent": 3.9}, "ground_state": {"method": "r²SCAN", "program": "dft", "energy_above_hull_meV_per_atom": 3, "magnetic_order": "none"}, "notes_on_the_results": {"notes": ["Every transition is moved up by 1.11 eV, which makes the least direct gap 2.95 eV, as in HSE06. The band gap in HSE06 is 2.92 eV, and without phonons nothing is absorbed between the two.", "The transition across r²SCAN's least direct gap, at Γ, is forbidden or nearly so: its Kane energy 2|p|²/m is under 0.01 eV. The first transition at that point whose mean Kane energy is 1 eV or more lies 3.04 eV higher.", "Some polarisation reaches 1 per μm at 3.04 eV, and at 3.80 eV all of them do, a spread of 0.75 eV. The first polarisation lies along c and the last perpendicular to the bc plane, 89° apart.", "Up to 10 eV, the mean ε₂, smoothed, has peaks of 5.9 at 4.5 eV, 8.3 at 5.7 eV and 5.2 at 8.4 eV.", "Sunlight (AM1.5G) offers 2.3 mA/cm² above the band gap of 2.92 eV, of which a film 500 nm thick on a mirror, with no reflection at its front, absorbs 1.6. With only the radiative loss of a perfect absorber with that gap, a film's efficiency would be 3.9%."]}, "run_times": {"this_property": ["HSE06 single point with band energies (8 atoms, 5×5×5 k-mesh, bands at 6 k-points): 20 s on 16 vCPUs (AMD EPYC).", "r²SCAN single point with independent-particle optics, 2 runs (8 atoms, 180 k-points): 15 s (1 k-point for the optics, 22 empty bands) and 6.2 min (33 empty bands) on 4 vCPUs (AMD EPYC).", "Together these used 31 vCPU-minutes."]}}